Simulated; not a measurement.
{"formula": "NiNb3S6", "space_group": "P6_322", "property": "band gap", "method": {"name": "HSE06, without phonons or spin–orbit coupling", "program": "dft", "known_error": "In our tests HSE06 left no gap in two magnets that are measured to have one of about 1 eV or more."}, "notes": ["The calculation keeps the crystal's symmetry, so it could miss a gap that needs orbitals or charges to order, or atoms to pair.", "The remaining notes are on the crystal's structure and ground state.", "Without a U, r²SCAN can turn an insulating sulfide or selenide with moments into a metal, as r²SCAN did GaV₄S₈ in our tests, though most such metals had no gap in HSE06 either.", "r²SCAN can give a metal moments that are too large, or that the real one lacks, and can choose the wrong order."], "values": {"band_gap_eV": 0.0}, "measured": ["Measured: band gap 0 eV (metallic, no gap)."], "structure": {"cell": {"a": 5.801, "c": 11.974}, "sites": [["Ni", "2c", "1/3", "2/3", 0.25], ["Nb", "2a", 0, 0, 0], ["Nb", "4f", "1/3", "2/3", 0.5032], ["S", "12i", -0.0022, 0.3321, 0.6301]], "relaxed_in": "r²SCAN", "starting_structure": "a measured one from the Crystallography Open Database"}, "ground_state": {"method": "r²SCAN", "program": "dft", "energy_above_hull_meV_per_atom": 0, "band_gap_eV": 0.0, "magnetic_order": "antiferromagnetic"}, "run_times": {"this_property": ["HSE06 single point with band energies, 2 runs (40 atoms, 16 k-points, bands at 8 k-points, spin-polarised): 24 to 33 min each on 32 vCPUs (AMD EPYC).", "PBEsol+U single point (40 atoms, 4 k-points, spin-polarised): 5.2 min on 4 vCPUs (AMD EPYC).", "PBEsol+U search for the lowest filling of the orbitals (40 atoms, 4 k-points, spin-polarised, light settings): 5.1 min on 4 vCPUs (AMD EPYC).", "PBEsol+U single point (40 atoms, 4 k-points, spin-polarised): 22 s on 4 vCPUs (AMD EPYC).", "Together these used 31 vCPU-hours."]}}